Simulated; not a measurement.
{"formula": "Ca6Ge2O", "space_group": "Fm-3m", "property": "electronic permittivity and Born charges", "method": {"name": "HSE06 perturbation theory, with the ions held, on the structure from r²SCAN", "program": "dft", "known_error": "In our tests of HSE06 on 19 crystals without moments, the electronic permittivity was typically 2% from the measured one, and at worst 35% too low."}, "notes": ["The indices and the reflectance, at normal incidence, hold well below the gap and above the vibrations, and the polarisability is by Clausius and Mossotti's relation.", "Tensors have x along a and y in the plane of a and b, and a Born tensor is that of the atom at its site's listed position, with a row for each direction of the field."], "caution": "Some of these results are doubtful; see the notes after them.", "values": {"electronic_permittivity": 13.9, "refractive_index": 3.73, "principal_refractive_indices": [3.733, 3.733, 3.733], "birefringence": 0.0, "reflectance_below_the_gap": 0.333, "electronic_polarisability_Å3_per_formula_unit": 42.4, "electronic_permittivity_tensor": [[13.9, 0, 0], [0, 13.9, 0], [0, 0, 13.9]], "born_charges_e": [{"site": "Ca", "mean": 1.95, "tensor": [[0.97, 0, 0], [0, 2.43, 0], [0, 0, 2.43]]}, {"site": "Ge", "mean": -3.89}, {"site": "O", "mean": -3.9}]}, "structure": {"cell": {"a": 9.562}, "sites": [["Ca", "24e", 0.2461, 0, 0], ["Ge", "8c", 0.25, 0.25, 0.25], ["O", "4a", 0, 0, 0]], "relaxed_in": "r²SCAN", "starting_structure": "a calculated one from the Materials Project"}, "ground_state": {"method": "r²SCAN", "program": "dft", "energy_above_hull_meV_per_atom": 90, "magnetic_order": "none"}, "notes_on_the_results": {"notes": ["Where the gap without exact exchange is narrow or closed, as it is here, HSE06's electronic permittivity can be far off.", "The structure's stability wasn't tested in HSE06. In r²SCAN a vibration at Γ is imaginary, at 71i cm⁻¹.", "The remaining notes are on the crystal's structure and ground state.", "Another structure of this formula, one from Alexandria in space group P2_1/c, lies 25 meV per atom below the crystal.", "At its size, the gap in r²SCAN is typically 20 to 40% too narrow, by our tests, and can be under half the real one."]}, "run_times": {"this_property": ["HSE06 single point (9 atoms, 4×4×4 k-mesh): 11 s on 16 vCPUs (Intel Xeon).", "HSE06 DFPT permittivity and Born charges with their ground state (9 atoms, 4×4×4 k-mesh, 8×8×8 non-uniform k-mesh for the field's response in a reduced basis, 3×3×3 k-mesh for the exact exchange in that response): 2.6 min on 32 vCPUs (AMD EPYC).", "Together these used 87 vCPU-minutes."]}}